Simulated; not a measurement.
{"step": "the O vacancy + H₂ → 2 H on its cations", "site": "a vacancy of O", "place": "6.5 Å into the amorphous HfO₂ from interface 1, the upper (001) face of Si under HfO₂", "stack": "HfO₂ on Si(001)", "series": ["the reactions of one O vacancy (at O140, a vacancy of O) in a stack of HfO₂ on Si(001), by the reagent", "the step the O vacancy + H₂ → 2 H on its cations, at the O vacancy of amorphous HfO₂ in a stack of HfO₂ on Si(001), by its depth at interface 1, the upper (001) face of Si under HfO₂"], "model": "The clean cell has 237 atoms and is 10.9 × 10.9 Å in the plane. It repeats 17 Å of Si and 14 Å of amorphous HfO₂, with no vacuum. The cell is a periodic stack of 17 Å of Si(001), at its own r²SCAN lattice in the plane, and 14 Å of amorphous HfO₂, of about 10.0 g/cm³. The channel's two faces have 24 Si–O and 4 Si–H bonds, and 2 Si–Si between their own atoms. The film has just enough oxygen to close every shell. The learned potentials NEP89 and PET-MAD melted the film and cooled it over about 160 ps, with restraints that kept the faces' chosen bonds, the layers and a small dipole, and kept it from crystallising. It was chosen from several such quenches for a clean gap and a weak field in the channel, in r²SCAN. r²SCAN made and undid 24 defects in it, to let it settle, and relaxed its atoms and its period. A real interface has many local structures, and this is only one model.", "method": "Plane-wave PAW DFT in our DFT code, with waves that fade out about a cutoff of 510 eV and end at 561, the one k-point (¼, ¼, ¼) and 0.01 eV of Gaussian smearing. A model of springs sketched routes for this step, with its possible partners and the sides from which they meet. PET-MAD and another learned potential followed those, and proposed 1 route. The meta-GGA r²SCAN took a single point at each one's top, and relaxed the ends of each, with all atoms free in a fixed lattice. It ran a climbing-image nudged elastic band of five inner images on 1 of them. The screened hybrid HSE06 then relaxed that route's ends and band again. The values in the double range-separated hybrid HISS are single points on HSE06's structures. The values in r²SCAN+rVV10 and the GGA RPBE are single points on r²SCAN's structures. The periodic images of each stage's fitted dipole are removed by this study's own model of layered dielectrics. Every functional's start, top and end were solved with a search for lower electronic states. This is one step at one site of one model, and another mechanism can be lower. The energies have no vibrations, tunnelling or temperature.", "known_errors": "Against 10 measured activation energies of H₂'s reaction with dangling bonds and of the H's loss, with zero-point terms, HSE06 was 0.35 eV off on average (16% of their size). That missed our marks, but beat predicting no change between like cases. The others' mean misses were: HISS 0.36 eV (17%), r²SCAN 0.39 eV (18%). At the Si and Ge of a channel, its barriers counted from H₂ in the gas were on average 0.33 eV too low (21%), and its energies to free an H atom 0.48 eV too high (18%). Some of the measured barriers count from H₂ dissolved in the oxide, which could move that first error by 0.1 eV (6%) either way. Those are all in Si, SiGe, SiC or SiO₂, and no other material's, passivant's or step's energy was checked. In 162 cases drawn at random, a wider search from another seed found a top over 0.1 eV lower in r²SCAN for 11, by up to 1.05 eV (65% of its barrier). In 124 cases, VASP's r²SCAN barrier on the same structures differed by 0.01 eV on average (0.9%). A site alone was relaxed once from the clean stack's structure, with no search for lower forms. ", "notes": ["In HSE06 and r²SCAN the start reacted as it relaxed, so it was relaxed again with Hf190–H239, Hf148–H238 and Hf171–H238 held apart, at about a learned potential's distance. It is no minimum, and energies that count from it depend on that distance.", "In HSE06 and r²SCAN the start's H₂ is stretched, so it is bound to the site and not free.", "In HSE06 and r²SCAN the program warned that the band's barrier is doubtful.", "In HSE06 and r²SCAN no point of the path is higher than its start, which stands for the top."], "conventions": "The reaction energy is the end's less the start's. Each is this route's own local minimum, with the reactants or the products side by side, and their lowest form can lie well under it. Atoms keep their numbers in the clean stack, but for added ones and the site's own H, which follow those, and z runs across the layers. Each near atom is given in one periodic image, so a bond may cross the cell's edge. An IAO charge is an atom's charge in our DFT code's intrinsic atomic orbitals.", "bonds_in_HSE06": {"broken": ["O158–Hf215", "H238–H239"], "formed": ["Hf148–H238", "Hf148–H239", "Hf171–H238"]}, "barrier_eV": {"HSE06": 0.0, "HISS": 0.0, "r²SCAN": 0.0, "r²SCAN+rVV10": 0.0, "RPBE": 0.0}, "reverse_barrier_eV": {"HSE06": 2.01, "HISS": 2.2, "r²SCAN": 1.96, "r²SCAN+rVV10": 1.94, "RPBE": 1.77}, "reaction_energy_eV": {"HSE06": -2.01, "HISS": -2.2, "r²SCAN": -1.96, "r²SCAN+rVV10": -1.94, "RPBE": -1.77}, "eV over the neutral site alone and H₂ in the gas": {"start": {"HSE06": 0.77, "HISS": 0.77, "r²SCAN": 0.66, "r²SCAN+rVV10": 0.54, "RPBE": 1.05}, "top": {"HSE06": 0.77, "HISS": 0.77, "r²SCAN": 0.66, "r²SCAN+rVV10": 0.54, "RPBE": 1.05}, "end": {"HSE06": -1.24, "HISS": -1.43, "r²SCAN": -1.31, "r²SCAN+rVV10": -1.4, "RPBE": -0.73}}, "agreement_of_the_functionals": {"spread_of_the_barrier": "0.00 eV, where HSE06's barrier is 0.00 eV", "all_give_the_reaction_energy_one_sign": true}, "paths": {"HSE06": {"distance_along_it_angstrom": [0.0, 0.51, 1.03, 1.23, 1.93, 2.08, 2.58], "uncorrected_energy_eV": [0.0, -0.34, -1.04, -1.39, -1.96, -1.94, -2.01], "lengths_angstrom": {"Hf148–H238": [2.55, 2.21, 2.04, 2.02, 2.03, 2.02, 2.04], "Hf148–H239": [2.7, 2.51, 2.39, 2.33, 2.04, 2.07, 2.0], "O158–Hf215": [2.49, 2.51, 2.61, 2.63, 2.92, 2.95, 3.15], "Hf171–H238": [2.89, 2.84, 2.53, 2.4, 2.08, 2.11, 2.07], "Hf190–H239": [2.72, 3.07, 3.22, 3.27, 3.41, 3.36, 3.41], "H238–H239": [0.79, 0.9, 1.37, 1.56, 1.94, 1.87, 1.94]}}, "r²SCAN": {"distance_along_it_angstrom": [0.0, 0.46, 0.82, 1.23, 1.69, 2.06, 2.46], "uncorrected_energy_eV": [0.0, -0.38, -0.82, -1.46, -1.85, -1.93, -1.96], "lengths_angstrom": {"Hf148–H238": [2.55, 2.2, 2.06, 2.01, 2.02, 2.03, 2.03], "Hf148–H239": [2.75, 2.59, 2.48, 2.37, 2.13, 2.05, 2.0], "O158–Hf215": [2.44, 2.46, 2.52, 2.57, 2.69, 2.91, 3.11], "Hf171–H238": [2.89, 2.8, 2.6, 2.33, 2.1, 2.06, 2.07], "Hf190–H239": [2.72, 3.02, 3.14, 3.26, 3.37, 3.4, 3.43], "H238–H239": [0.8, 0.96, 1.26, 1.66, 1.92, 1.95, 1.95]}}}, "hydrogen's_vibrations_in_r²SCAN": {"moving_atoms_with_all_others_held": ["H238", "H239"], "harmonic_modes_per_cm": {"start": ["331i", 520, 722, 819, 956, 3338], "top": ["331i", 520, 722, 819, 956, 3338], "end": [689, 946, 1055, 1312, 1475, 1675], "H₂ in the gas": [4437]}, "zero_point_energy_to_add_eV": {"barrier": {"H": 0.0, "D": 0.0}, "top_over_H₂_in_the_gas": {"H": 0.12, "D": 0.08}, "reverse_barrier": {"H": -0.049, "D": -0.035}, "reaction_energy": {"H": 0.049, "D": 0.035}}}, "electrons_in_HSE06": {"gap of Si, eV": 1.13, "start": {"iao_charges": {"H238": 0.05, "H239": -0.05, "Hf190": 1.22, "Hf148": 1.33, "Hf171": 1.36}, "localised orbitals over the valence edge of Si": [{"eV": 0.83, "spin": "both", "filling": 1.0, "largest_shares": {"Hf190": 0.19, "H238": 0.16, "Hf148": 0.14, "Hf171": 0.14}}]}, "top": {"iao_charges": {"H238": 0.05, "H239": -0.05, "Hf190": 1.22, "Hf148": 1.33, "Hf171": 1.36}, "localised orbitals over the valence edge of Si": [{"eV": 0.83, "spin": "both", "filling": 1.0, "largest_shares": {"Hf190": 0.19, "H238": 0.16, "Hf148": 0.14, "Hf171": 0.14}}]}, "end": {"iao_charges": {"H238": -0.25, "H239": -0.32, "Hf190": 1.45, "Hf148": 1.42, "Hf171": 1.5}, "localised orbitals over the valence edge of Si": [{"eV": -1.82, "spin": "both", "filling": 1.0, "largest_shares": {"H239": 0.36, "O188": 0.09, "H238": 0.08}}]}}, "ends_in_HSE06": {"start": [{"atom": "H238", "bonds_angstrom": {"H239": 0.787, "Hf190": 2.449}, "bond_angles_degrees": [101.6]}, {"atom": "H239", "bonds_angstrom": {"H238": 0.787, "Hf215": 2.306}, "bond_angles_degrees": [103.0]}, {"atom": "Hf190", "bonds_angstrom": {"O231": 2.008, "O209": 2.063, "O162": 2.085, "O216": 2.095, "O186": 2.114, "H238": 2.449}}, {"atom": "Hf148", "bonds_angstrom": {"O150": 2.016, "O188": 2.112, "O229": 2.133, "O200": 2.236, "O162": 2.255, "O189": 2.257}}, {"atom": "Hf171", "bonds_angstrom": {"O149": 2.118, "O209": 2.121, "O144": 2.127, "O207": 2.251, "O189": 2.277, "O232": 2.301, "O200": 2.343}}], "end": [{"atom": "H238", "bonds_angstrom": {"Hf190": 2.011, "Hf148": 2.037, "Hf171": 2.067}, "bond_angles_degrees": [110.9, 111.8, 112.8]}, {"atom": "H239", "bonds_angstrom": {"Hf215": 1.955, "Hf148": 1.997}, "bond_angles_degrees": [160.6]}, {"atom": "Hf190", "bonds_angstrom": {"O231": 2.007, "H238": 2.011, "O162": 2.034, "O186": 2.04, "O209": 2.056, "O216": 2.082}}, {"atom": "Hf148", "bonds_angstrom": {"H239": 1.997, "H238": 2.037, "O150": 2.103, "O229": 2.103, "O188": 2.112, "O200": 2.231, "O162": 2.232, "O189": 2.378}}, {"atom": "Hf171", "bonds_angstrom": {"O149": 2.062, "H238": 2.067, "O144": 2.086, "O209": 2.174, "O207": 2.223, "O189": 2.234, "O232": 2.287, "O200": 2.384}}]}, "near_atoms_in_HSE06_angstrom": {"start": {"H239": [0.0, 0.0, 0.0], "H238": [-0.24, 0.53, -0.54], "O188": [0.56, -2.11, -0.68], "Hf215": [1.64, 1.14, 1.16], "O161": [-0.2, 0.84, 2.2], "O216": [-1.98, -1.44, 0.59], "O231": [-2.34, 1.05, 0.33], "O221": [2.48, -0.58, 0.53], "O233": [0.89, 2.46, -0.1], "Hf148": [0.35, -1.02, -2.48], "Hf190": [-2.45, -0.33, -1.13], "Hf212": [-2.22, -0.03, 2.17], "O200": [1.08, 1.06, -2.83], "O162": [-1.6, -2.04, -1.98], "Hf206": [2.02, -2.5, 0.74], "O128": [3.06, 1.33, -0.78], "Hf171": [-1.09, 1.96, -2.9], "O229": [2.46, -1.36, -2.53], "O232": [-1.87, 3.21, -1.14], "O209": [-2.96, 1.0, -2.62], "O189": [-0.68, 0.1, -4.15], "O158": [2.03, 1.07, 3.61], "O207": [0.27, 3.63, -2.26], "O150": [0.21, -2.7, -3.57], "O186": [-4.28, -1.12, -1.84], "Hf138": [1.15, 1.29, -4.91], "O144": [-0.28, 2.7, -4.72], "O226": [1.57, -0.8, -5.22], "O149": [-2.41, 3.42, -3.66]}, "top, those over 0.1 Å from the start": {}, "end, those over 0.1 Å from the start": {"H239": [0.69, 0.07, -0.62], "H238": [-0.9, 0.47, -1.64], "O188": [0.58, -2.25, -0.68], "Hf215": [1.6, 1.0, 0.85], "O161": [-0.1, 0.76, 2.11], "O221": [2.68, -0.7, 0.57], "O233": [0.92, 2.49, -0.22], "Hf148": [0.41, -0.93, -2.32], "Hf190": [-2.65, -0.38, -1.13], "O162": [-1.6, -1.86, -2.04], "O128": [3.04, 1.25, -0.88], "Hf171": [-1.13, 2.02, -2.98], "O158": [2.07, 1.02, 3.96], "O186": [-4.44, -1.13, -1.77]}}, "run_times": ["r²SCAN relaxation in our DFT code (237 atoms): 120 s on 16 vCPUs (AMD EPYC).", "r²SCAN single point with a search for lower states in our DFT code, 4 runs (236 to 238 atoms): 243 to 1,186 s each on 16 vCPUs (AMD EPYC, AMD EPYC 9755, Intel Xeon).", "sketches of the reaction's routes from a model of springs: 4 s on 2 vCPUs (AMD EPYC).", "searches for saddles and their ends with a learned potential, and not DFT (238 atoms): 17 s on one shared H100.", "search of the reaction's routes with the learned potential PET-MAD (238 atoms): 893 s on 16 vCPUs (AMD EPYC).", "r²SCAN single point in our DFT code (238 atoms): 237 s on 16 vCPUs (Intel Xeon).", "r²SCAN relaxation of a reaction's end in our DFT code, 4 runs (236 to 238 atoms): 278 to 621 s each on 16 vCPUs (AMD EPYC, Intel Xeon).", "r²SCAN elastic band in our DFT code (238 atoms): 1,534 s on 16 vCPUs (AMD EPYC).", "HSE06 relaxation in our DFT code (237 atoms): 712 s on 16 vCPUs (AMD EPYC).", "HSE06 single point with a search for lower states in our DFT code, 4 runs (236 to 238 atoms): 1,194 to 2,689 s each on 32 vCPUs (AMD EPYC, Intel Xeon).", "HSE06 relaxation of a reaction's end in our DFT code, 4 runs (236 to 238 atoms): 743 to 2,110 s each on 16 vCPUs (AMD EPYC, Intel Xeon).", "HSE06 elastic band in our DFT code (238 atoms): 2,957 s on 32 vCPUs (Intel Xeon).", "HISS single point with a search for lower states in our DFT code, 4 runs (236 to 238 atoms): 1,365 to 1,619 s each on 32 vCPUs (AMD EPYC).", "RPBE single point with a search for lower states in our DFT code, 4 runs (236 to 238 atoms): 149 to 230 s each on 16 vCPUs (AMD EPYC, Intel Xeon).", "r²SCAN+rVV10 single point with a search for lower states in our DFT code, 4 runs (236 to 238 atoms): 256 to 1,185 s each on 16 vCPUs (AMD EPYC, Intel Xeon).", "r²SCAN displacements of hydrogen in our DFT code, 2 runs (238 atoms): 431 to 549 s each on 16 vCPUs (AMD EPYC, Intel Xeon)."]}